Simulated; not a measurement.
{"formula": "UZrRh6", "space_group": "P4/mmm", "property": "electric field gradients and quadrupole couplings", "method": {"name": "r²SCAN", "program": "dft", "known_error": "In our tests on 74 crystals, 83 quadrupole couplings of various elements lay typically 10% from the measured ones, and within 25% four times in five, though small ones can be far off."}, "notes": ["The gradients are for atoms at rest. Vzz is the tensor's principal value of largest size. A coupling is the size of eQVzz/h, for the isotope's tabulated quadrupole moment Q (Stone, IAEA, INDC(NDS)-0833, 2021). A site's number counts its element's sites in the structure's order.", "Spin–orbit coupling is left out, which can move the gradients at and beside U. In our tests it moved some heavy elements' by next to nothing, and Bi's in Bi₂Se₃ by over half.", "The remaining notes are on the crystal's structure and ground state.", "DFT can miss strong correlation in the 5f bands of uranium, so the real states at the Fermi level may be quite different."], "caution": "Some of these results are doubtful; see the notes after them.", "structure": {"cell": {"a": 5.589, "c": 3.964}, "sites": [["U", "1a", 0, 0, 0], ["Zr", "1c", 0.5, 0.5, 0], ["Rh", "2f", 0, 0.5, 0], ["Rh", "4k", 0.2457, 0.2457, 0.5]], "relaxed_in": "r²SCAN", "starting_structure": "a guess, made by putting other elements into another crystal's structure, and relaxing or resizing it with learned potentials"}, "values": {"sites": {"U": {"Vzz_1e21_V_per_m2": null}, "Zr": {"Vzz_1e21_V_per_m2": -0.21, "asymmetry": 0.0, "Vzz_axis": "along c", "isotope": "91Zr", "quadrupole_coupling_size_MHz": 0.887, "highest_NQR_line_MHz": 0.266}, "Rh1": {"Vzz_1e21_V_per_m2": 8.94, "asymmetry": 0.48}, "Rh2": {"Vzz_1e21_V_per_m2": -6.21, "asymmetry": 0.01}}}, "ground_state": {"method": "r²SCAN", "program": "dft", "energy_above_hull_meV_per_atom": 0, "magnetic_order": "none"}, "notes_on_the_results": {"notes": ["In 10²¹ V/m², Vzz comes out as +3.98 (asymmetry 0.00) at U. That isn't given as a value, since the f shell may be partly filled, and this calculation can't be relied on for which of its orbitals are filled.", "At Zr, a coarser mesh of k-points changes the gradient by 20%.", "At Rh1 and Rh2, a coarser mesh of k-points may change the gradient by up to a quarter, or by 0.04 × 10²¹ V/m² where it is small."]}, "run_times": {"this_property": ["r²SCAN single point with electric field gradients (8 atoms, 3,146 k-points): 49 s on 16 vCPUs (Intel Xeon).", "r²SCAN single point with electric field gradients (8 atoms, 1,408 k-points): 62 s on 4 vCPUs (Intel Xeon).", "Together these used 17 vCPU-minutes."]}}